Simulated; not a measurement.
{"step": "SiClI* → SiCl* + I*", "face": "CoSi(100)", "about": "Part of a network of reactions for the thermal atomic layer deposition of CoSi on itself. The slab was cut from the crystal at rev-vdW-DF2's lattice (a = 4.419 Å), and is 7.5 Å thick, with its lowest 50% of atoms held and Co and Si outermost. In rev-vdW-DF2 it had the lowest surface energy, by only 1 to 3%, of 29 endings of 6 low-index faces that aren't polar, each in its smallest cell, at chemical potentials midway between those of the film's equilibria with its two neighbouring solids. In rev-vdW-DF2's tests of this slab with Cl, CO and an adatom, a finer k-mesh than the energies' moved an energy of adsorption by up to 0.008 eV (0.5%), a wider cell (where the site was the same) by 0.005 eV (0.3%), and more held layers by 0.01 eV (0.7%), where the percentages are of those energies' mean size. The clean slab has no moment in rev-vdW-DF2, but r²SCAN+rVV10 has a magnetic state that is 20 meV an atom lower, which isn't used.", "method": "Plane-wave PAW DFT in our DFT code. rev-vdW-DF2 made the structures and vibrations, from starts that learned potentials proposed, and r²SCAN+rVV10, optB88-vdW and RPBE are single points on those structures. optB88-vdW is close kin to rev-vdW-DF2, so their agreement shows little, and RPBE has no dispersion, so it binds large fragments too weakly. A star marks what is adsorbed. Each fragment is alone in its cell on a clean face, where a film that grows is crowded and rough. Energies are electronic, with no zero-point energy unless they say so. The slab is Co48Si48, with its lowest 48 atoms held, in a cell of 1.17 nm² by 25 Å, with a dipole correction. Its k-mesh is 2×2 shifted for structures and 3×3 for energies, which are extrapolated from a Gaussian smearing of 0.2 eV. Each energy had a search for lower electronic states. rev-vdW-DF2's also tested for a magnet, and the other methods have spin only where it found one. Wavenumbers are with the slab held still, so by the reduced mass the stretch of a bond to one of its atoms is too low, by up to about half where that atom is much the lighter. Reactants and products are each at their lowest found, and apart, from runs that aren't among those timed here. Atoms count as bonded within 1.22 times the sum of their covalent radii plus 0.1 Å, and hollows of different stacking aren't told apart.", "search": "The learned potential PET-MAD began 18 scans and 40 guesses with the bonds half made, and refined the lowest, which it also tried at 24 other places. Another learned potential climbed from 32 copies of the lowest tops. DFT tried 4 of the lowest paths, and a lower one may exist. Moves between sites and conformers are taken to be faster than the step. One calculator jumped between all these structures, which is the likely cause of any warning on its trajectory's energy.", "known_errors": ["Against 15 barriers of small molecules on Ru, Rh, Ir and NiAl, derived from measurements (three are those of functionals that match molecular beams, one of them RPBE), the mean absolute error was 0.41 eV (46% of the mean size) in rev-vdW-DF2, 0.50 (55%) in r²SCAN+rVV10, 0.35 (39%) in optB88-vdW and 0.16 (18%) in RPBE. On average rev-vdW-DF2 put the 7 from the gas 0.56 eV (77%) too low, the 5 splittings on the surface 0.29 eV (31%) too low and the 3 recombinations 0.28 eV (22%) too high. In rev-vdW-DF2, 29 differences between them of over 0.2 eV (0.87 on average) were 58% off, and 86% had the right sign. So rev-vdW-DF2 missed our pass mark (0.2 eV and 25%, with differences under 50% off and 85% right in sign). RPBE met it. Trends between faces are barely tested. No measured case had a halogen, a precursor or a large ligand, or was on Mo or a silicide.", "A random 162 steps were searched again on PET-MAD alone, about three times as hard and from another seed. In rev-vdW-DF2 its top was over 0.1 eV lower (about 14% of a typical barrier) in 24, and that much higher in 11. Only 10 of the lower ones were converged saddles that lead to the products, and those were at most 0.5 eV lower.", "As a test of the program alone, VASP made r²SCAN+rVV10 single points on the same structures for 1099 steps of smaller fragments without spin. Its barriers differed from our DFT code's by a mean 0.004 eV (0.6% of their mean size), and by at most 0.03."], "outcome": "The top is a saddle that was converged on DFT's forces, with a negative curvature along its mode. DFT relaxations from its two sides gave the structures before and after it. Those could stop at 0.05 eV/Å, so either may be a shelf and no true minimum.", "top_above_the_reactants_eV": {"rev-vdW-DF2": 0.21, "r²SCAN+rVV10": 0.33, "optB88-vdW": 0.18, "RPBE": 0.22, "range": "0.15 eV, 64% of their mean size (0.15 eV without RPBE)"}, "reaction_energy_eV": {"rev-vdW-DF2": 0.07, "r²SCAN+rVV10": 0.09, "optB88-vdW": 0.03, "RPBE": 0.0, "range": "0.09 eV, of values near zero (0.06 eV without RPBE)", "signs": "too near zero to tell"}, "rates": {"about": "By transition-state theory, at kT/h over the highest in free energy of the top and the two sides, with no tunnelling, diffusion or count of equivalent paths. Where two fragments meet, a constant is per site, and is to be multiplied by both coverages. The adsorbate's atoms vibrate harmonically on a rigid slab, with imaginary modes and those under 50 cm⁻¹ raised to that, which understates the entropy of what is loosely bound.", "°C": [200, 300, 400], "forward": {"rev-vdW-DF2_zero_point_change_to_the_top_eV": -0.01, "rev-vdW-DF2_prefactor_over_the_top_at_300_°C_per_s": "2.2e+12", "log10_rate_constant_per_s": {"rev-vdW-DF2": [10.2, 10.6, 10.8], "r²SCAN+rVV10": [9.0, 9.6, 10.0], "optB88-vdW": [10.5, 10.9, 11.1], "RPBE": [10.1, 10.5, 10.8], "range": [1.5, 1.3, 1.1], "range_without_RPBE": [1.5, 1.3, 1.1]}}, "backward": {"rev-vdW-DF2_zero_point_change_to_the_top_eV": -0.01, "rev-vdW-DF2_prefactor_over_the_top_at_300_°C_per_s": "1.8e+12", "log10_rate_constant_per_s": {"rev-vdW-DF2": [10.7, 11.0, 11.2], "r²SCAN+rVV10": [9.8, 10.2, 10.5], "optB88-vdW": [10.7, 11.0, 11.2], "RPBE": [9.9, 10.3, 10.6], "range": [0.9, 0.8, 0.7], "range_without_RPBE": [0.9, 0.8, 0.7]}}}, "in_rev-vdW-DF2": {"apart": {"SiClI*": "Cl to 1 Co; Si to 2 Co and 1 Si; I to 1 Co and 1 Si", "I*": "I to 1 Co and 1 Si", "SiCl*": "Si to 2 Co and 3 Si; Cl to 1 Co"}, "along_the_path": {"before": {"eV_against_the_top_on_the_structures_mesh": -0.2, "parting_Si2–I3_Å": 2.93, "bonded": "Cl to 1 Co; Si to 2 Co and 1 Si; I to 1 Co and 1 Si"}, "top": {"eV_against_the_top_on_the_structures_mesh": 0.0, "parting_Si2–I3_Å": 3.41, "bonded": "Cl to 1 Co; Si to 2 Co and 3 Si; I to 1 Co"}, "after": {"eV_against_the_top_on_the_structures_mesh": -0.07, "parting_Si2–I3_Å": 3.81, "bonded": "Cl to 1 Co; Si to 2 Co and 3 Si; I to 1 Co and 1 Si"}}, "at_the_top": {"bonds_to_the_slab_Å": {"Cl1–Co(s)": [2.31], "Si2–Co(s)": [2.34, 2.36], "Si2–Si(s)": [2.65, 2.71, 2.88], "I3–Co(s)": [2.54]}, "own_bonds_Å": {"Cl1–Si2": 2.41}, "bader_charge_e": -0.3, "bader_charges_e": {"Cl1": -0.56, "Si2": 0.53, "I3": -0.27}, "work_function_eV": {"clean": 4.79, "with_it": 5.18}, "d_band_centre_of_the_bonded_atoms_when_clean_eV": -1.12, "largest_move_of_a_slab_atom_Å": 0.14, "wavenumbers_cm-1": "30i 33 82 103 118 143 176 225 268", "structure_Å": "Cl1 0.00 0.00 2.22; Si2 -1.01 2.00 1.34; I3 -0.45 5.16 2.50; Co(s) 0.03 -0.85 0.07; Co(s) -0.54 1.63 -0.92; Si(s) -1.58 3.90 -0.75; Si(s) -2.14 0.06 -0.07; Si(s) 1.07 3.20 0.09; Co(s) -2.95 2.23 0.01; Co(s) 0.03 5.34 0.02"}}, "run_times": ["a search for a fragment's poses with the learned potential PET-MAD (99 atoms): 865 s on 16 vCPUs (Intel Xeon).", "a search for a step's saddles with the learned potential PET-MAD (99 atoms): 441 s on 16 vCPUs (Intel Xeon).", "rev-vdW-DF2 search for a saddle and its ends in our DFT code, with the learned potential PET-MAD choosing the steps, 2 runs (99 atoms): 259 to 602 s each on 16 vCPUs (AMD EPYC).", "rev-vdW-DF2 relaxation of a slab in our DFT code (96 atoms): 26 s on 16 vCPUs (AMD EPYC).", "rev-vdW-DF2 single point on a slab in our DFT code, with a search for lower electronic states, 3 runs (96 to 99 atoms): 18 to 484 s each on 16 vCPUs (AMD EPYC).", "r²SCAN+rVV10 single point on a slab in our DFT code, with a search for lower electronic states, 2 runs (96 to 99 atoms): 173 to 416 s each on 16 vCPUs (AMD EPYC, Intel Xeon).", "optB88-vdW single point on a slab in our DFT code, with a search for lower electronic states, 2 runs (96 to 99 atoms): 42 to 132 s each on 16 vCPUs (AMD EPYC, Intel Xeon).", "RPBE single point on a slab in our DFT code, with a search for lower electronic states, 2 runs (96 to 99 atoms): 36 to 60 s each on 16 vCPUs (AMD EPYC).", "searches for saddles and their ends with a learned potential, and not DFT (99 atoms): 6 s on one shared H100.", "rev-vdW-DF2 force constants of an adsorbate by finite differences in our DFT code (99 atoms): 294 s on 16 vCPUs (AMD EPYC)."]}